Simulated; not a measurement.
{"material": "amorphous Zn₆₆Al₃₄ oxide", "family": "amorphous oxide semiconductors", "design": {"base": "Zn", "second": "Al", "second_percent": 34, "third": null, "third_percent": 0, "fourth": null, "fourth_percent": 0}, "nominal_atomic_percent": {"Al": 15.67, "O": 53.92, "Zn": 30.41}, "method": "One cell of this glass, which learned potentials quenched from the melt and DFT then relaxed. One cell's values scatter about the glass's. Springs kept the hot anions from pairing. So fast a quench leaves more disorder than a real glass has, and the composition may really crystallise or unmix. VASP then calculated the cells in r²SCAN+rVV10 at one k-point, without spin. A cell counts as relaxed if no force is over 0.15 eV/Å. A learned potential proposes how the ions follow a strain or a field, and directions in which it slides are pinned. That can leave one cell's modulus a fifth too high. The moduli are Voigt's averages, an upper bound. Neighbours are counted within 1.32 times the cation's usual distance to its three nearest anions, and their means are over the cations. The mean bond length averages each kind of bond's median. The formation energy is from the elements' crystals and molecules, whose runs had their own cutoff and k-meshes, with no correction. The electrons' responses are plain r²SCAN's. The spectrum is of independent electrons on a finer mesh, with the empty bands raised by HSE06's shift. Tauc's line is fitted where α is 30,000 to 200,000 per cm, and no gap is given where it ends well below the cells' lowest transitions. The index is at 633 nm, from ε∞ in a finite field, with that spectrum's dispersion.", "check_against_measurements": {"summary": "Against measurements on dense films and bulk glasses of oxides and oxynitrides, this method's mean error, and its root-mean-square error in a change, were: density 1% low and 5% (45 cases); Young's modulus 18% low and 21% (29 cases); index 1% high and 3% (34 cases); dielectric constant κ 3% low and 37% (76 cases); Tauc gap 13% low and 23% (31 cases, and 1 with no value). Over amorphous materials of all sorts, they were 1% high and 2% for 50 bond lengths, and 1% high and 13% for 53 coordination numbers. No formation energy or thermal conductivity was compared.", "properties": {"density": {"bar": "met", "least_change_taken_as_resolved": "12%"}, "Young's modulus": {"bar": "missed, with an error in a change of 21% (23% among films), against a bar of 11% and 64% for predicting no change", "least_change_taken_as_resolved": "26%"}, "refractive index": {"bar": "missed, with an error in a change of 4.1% among films, against a bar of 3.5% and 19% for predicting no change", "least_change_taken_as_resolved": "7%"}, "dielectric constant κ": {"bar": "missed, with an error in a change of 37% (45% among films), against a bar of 15% and 90% for predicting no change", "least_change_taken_as_resolved": "57%"}, "mean bond length": {"bar": "missed, with an error in a change of 2.7% among films, against a bar of 2% and 22% for predicting no change", "least_change_taken_as_resolved": "4%"}, "mean coordination number": {"bar": "missed, with an error in a change of 13% (15% among films), against a bar of 10% and 69% for predicting no change", "least_change_taken_as_resolved": "17%"}}}, "atoms_in_the_cell": {"Al": 16, "O": 55, "Zn": 31}, "density_g_per_cm3": 4.672, "youngs_modulus_gpa": 104.292, "mean_coordination": 4.255, "mean_bond_length_angstrom": 1.916, "formation_energy_ev_per_atom": -2.199, "static_dielectric_constant": 11.647, "refractive_index": 1.869, "bulk_modulus_gpa": 102.514, "shear_modulus_gpa": 39.194, "electronic_dielectric_constant": 3.387, "hse06_gap_between_levels_at_gamma_ev": 3.226, "failures": [], "structure_from_the_learned_potential": {"cubic_cell_side_angstrom": 10.614, "positions_angstrom": {"Al": [[5.433, 0.271, 1.929], [9.482, 8.106, 9.176], [7.987, 2.416, 8.33], [5.706, 6.864, 5.726], [4.184, 9.575, 6.973], [5.499, 3.406, 1.511], [2.941, 1.712, 7.493], [10.039, 8.434, 1.706], [7.082, 7.888, 2.807], [1.426, 9.913, 8.482], [7.662, 5.274, 0.439], [7.847, 0.687, 5.608], [2.48, 4.883, 7.406], [0.314, 6.12, 0.653], [10.381, 2.094, 3.725], [1.149, 9.879, 4.003]], "O": [[2.419, 8.631, 4.195], [5.466, 9.737, 8.142], [7.452, 1.151, 9.641], [3.892, 6.453, 3.017], [5.827, 9.024, 2.438], [1.169, 4.547, 0.265], [7.828, 8.776, 9.335], [6.768, 7.05, 4.332], [2.169, 5.952, 6.042], [3.476, 2.964, 4.134], [2.109, 6.888, 0.619], [1.243, 0.998, 3.75], [0.831, 9.285, 2.354], [9.798, 6.534, 5.137], [3.83, 1.933, 9.012], [7.018, 6.425, 1.721], [2.102, 9.976, 10.12], [0.855, 4.968, 8.063], [8.096, 4.02, 7.21], [6.837, 5.543, 9.543], [2.77, 3.281, 6.781], [4.599, 4.569, 0.516], [10.328, 9.557, 8.612], [4.606, 8.306, 5.739], [0.678, 3.745, 3.376], [6.503, 1.872, 5.284], [7.132, 3.649, 0.888], [4.607, 1.93, 1.457], [1.893, 1.641, 1.072], [9.34, 2.696, 9.453], [6.998, 1.068, 2.194], [5.823, 3.946, 3.149], [4.752, 7.535, 10.37], [0.144, 6.695, 2.359], [3.864, 0.608, 6.427], [3.727, 5.237, 8.627], [0.058, 2.527, 5.535], [0.093, 9.679, 5.399], [7.717, 9.55, 5.761], [6.164, 2.746, 8.137], [8.685, 8.608, 2.891], [9.423, 6.937, 7.936], [9.807, 2.024, 1.963], [8.554, 4.053, 3.996], [9.382, 5.251, 0.276], [6.431, 7.036, 7.309], [9.525, 10.073, 0.84], [5.253, 5.153, 5.67], [8.618, 1.266, 7.075], [4.283, 0.235, 3.366], [2.614, 8.91, 7.567], [1.422, 0.881, 7.741], [5.011, 10.387, 0.241], [10.206, 7.678, 0.084], [8.901, 1.064, 4.211]], "Zn": [[10.425, 4.172, 9.395], [2.453, 7.779, 5.915], [0.111, 6.144, 6.727], [5.615, 0.906, 9.048], [8.419, 2.252, 0.57], [10.506, 0.757, 6.501], [9.233, 3.699, 5.804], [4.939, 6.432, 1.392], [4.925, 3.705, 9.259], [2.098, 7.245, 2.671], [7.325, 2.509, 3.496], [2.916, 1.666, 2.756], [0.735, 0.152, 0.991], [9.223, 8.401, 5.086], [4.196, 4.773, 4.016], [10.208, 5.35, 3.675], [7.139, 5.286, 3.629], [7.15, 8.898, 7.45], [1.814, 3.286, 5.03], [3.368, 0.993, 0.014], [3.029, 8.388, 10.468], [5.288, 6.464, 8.828], [8.619, 0.098, 2.47], [8.888, 10.557, 9.652], [7.918, 5.794, 7.97], [0.729, 3.149, 1.45], [4.351, 8.909, 3.782], [4.623, 1.496, 4.854], [6.183, 3.613, 6.386], [2.897, 5.236, 10.479], [6.045, 8.979, 10.084]]}}, "structure_relaxed_by_dft": {"cubic_cell_side_angstrom": 10.587, "positions_angstrom": {"Al": [[5.406, 0.265, 1.925], [9.453, 8.088, 9.143], [7.977, 2.393, 8.312], [5.7, 6.853, 5.71], [4.173, 9.545, 6.959], [5.471, 3.4, 1.52], [2.943, 1.72, 7.487], [10.018, 8.414, 1.687], [7.073, 7.867, 2.789], [1.42, 9.889, 8.462], [7.626, 5.253, 0.417], [7.82, 0.671, 5.597], [2.49, 4.88, 7.383], [0.313, 6.11, 0.631], [10.356, 2.085, 3.728], [1.145, 9.841, 3.997]], "O": [[2.41, 8.595, 4.183], [5.456, 9.71, 8.128], [7.414, 1.141, 9.635], [3.892, 6.453, 3.026], [5.82, 9.001, 2.417], [1.161, 4.544, 0.255], [7.81, 8.757, 9.323], [6.756, 7.037, 4.315], [2.157, 5.914, 5.993], [3.468, 2.951, 4.122], [2.113, 6.885, 0.612], [1.233, 0.987, 3.756], [0.833, 9.261, 2.343], [9.747, 6.484, 5.122], [3.832, 1.958, 8.996], [7.011, 6.41, 1.701], [2.079, 9.966, 10.101], [0.876, 4.984, 8.067], [8.102, 3.991, 7.206], [6.759, 5.466, 9.499], [2.771, 3.28, 6.766], [4.573, 4.558, 0.532], [10.295, 9.536, 8.571], [4.591, 8.278, 5.73], [0.684, 3.731, 3.372], [6.487, 1.859, 5.277], [7.098, 3.633, 0.879], [4.594, 1.921, 1.462], [1.867, 1.655, 1.073], [9.339, 2.635, 9.44], [6.98, 1.053, 2.19], [5.811, 3.933, 3.153], [4.757, 7.529, 10.351], [0.132, 6.678, 2.337], [3.847, 0.604, 6.421], [3.734, 5.244, 8.595], [0.054, 2.528, 5.535], [0.097, 9.627, 5.398], [7.679, 9.508, 5.721], [6.165, 2.735, 8.113], [8.675, 8.581, 2.883], [9.381, 6.927, 7.894], [9.76, 2.031, 1.978], [8.531, 4.04, 3.981], [9.344, 5.251, 0.225], [6.429, 7.027, 7.289], [9.495, 10.052, 0.831], [5.257, 5.141, 5.666], [8.59, 1.222, 7.073], [4.26, 0.217, 3.356], [2.606, 8.879, 7.556], [1.421, 0.89, 7.734], [4.952, 10.345, 0.251], [10.193, 7.667, 0.068], [8.886, 1.053, 4.218]], "Zn": [[10.402, 4.13, 9.349], [2.434, 7.75, 5.903], [0.115, 6.127, 6.709], [5.582, 0.912, 9.018], [8.364, 2.206, 0.592], [10.486, 0.751, 6.486], [9.237, 3.745, 5.782], [4.928, 6.421, 1.391], [5.006, 3.759, 9.256], [2.088, 7.224, 2.663], [7.313, 2.495, 3.487], [2.896, 1.663, 2.747], [0.734, 0.151, 0.973], [9.191, 8.357, 5.072], [4.173, 4.762, 4.019], [10.18, 5.33, 3.641], [7.118, 5.27, 3.629], [7.152, 8.889, 7.436], [1.808, 3.283, 5.027], [3.345, 1.029, 0.017], [3.052, 8.406, 10.465], [5.259, 6.502, 8.781], [8.606, 0.088, 2.477], [8.894, 10.565, 9.598], [7.886, 5.764, 7.95], [0.699, 3.159, 1.442], [4.339, 8.858, 3.762], [4.61, 1.484, 4.839], [6.177, 3.598, 6.363], [2.89, 5.232, 10.436], [6.048, 8.982, 10.079]]}}, "run_times": ["melt and quench on the learned potential PET-MAD-S 1.6 (with VASP's single points, to correct its pressure), 6 runs (102 atoms): 3,200 to 4,021 s each on 16 vCPUs (AMD EPYC).", "r²SCAN+rVV10 relaxation in VASP, 6 runs (102 atoms): 488 to 2,297 s each on 16 vCPUs (AMD EPYC, Intel Xeon).", "r²SCAN response to a field in VASP, 4 runs (102 atoms): 940 to 2,223 s each on 16 vCPUs (AMD EPYC, Intel Xeon).", "r²SCAN+rVV10 force constants in VASP, 4 runs (102 atoms): 1,220 to 1,595 s each on 16 vCPUs (AMD EPYC, Intel Xeon).", "r²SCAN+rVV10 elastic constants in VASP, 6 runs (102 atoms): 1,533 to 2,705 s each on 16 vCPUs (AMD EPYC).", "HSE06 levels in VASP, 4 runs (102 atoms): 172 to 358 s each on 16 vCPUs (AMD EPYC, Intel Xeon).", "r²SCAN optical spectrum in VASP, 4 runs (102 atoms): 875 to 1,266 s each on 16 vCPUs (AMD EPYC, Intel Xeon)."]}